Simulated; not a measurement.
{"material": "amorphous Si₆₉Mg₃₁ oxynitride with 39% N", "family": "silicate glasses and oxynitrides", "design": {"base": "Si", "second": "Mg", "second_percent": 31, "third": null, "third_percent": 0, "fourth": null, "fourth_percent": 0, "nitrogen": 39}, "nominal_atomic_percent": {"Mg": 12.84, "N": 22.85, "O": 35.73, "Si": 28.58}, "method": "One cell of this glass, which learned potentials quenched from the melt and DFT then relaxed. One cell's values scatter about the glass's. Springs kept the hot anions from pairing. So fast a quench leaves more disorder than a real glass has, and the composition may really crystallise or unmix. VASP then calculated the cells in r²SCAN+rVV10 at one k-point, without spin. A cell counts as relaxed if no force is over 0.15 eV/Å. A learned potential proposes how the ions follow a strain or a field, and directions in which it slides are pinned. That can leave one cell's modulus a fifth too high. The moduli are Voigt's averages, an upper bound. Neighbours are counted within 1.32 times the cation's usual distance to its three nearest anions, and their means are over the cations. The mean bond length averages each kind of bond's median. The formation energy is from the elements' crystals and molecules, whose runs had their own cutoff and k-meshes, with no correction. The electrons' responses are plain r²SCAN's. The spectrum is of independent electrons on a finer mesh, with the empty bands raised by HSE06's shift. Tauc's line is fitted where α is 30,000 to 200,000 per cm, and no gap is given where it ends well below the cells' lowest transitions. The index is at 633 nm, from ε∞ in a finite field, with that spectrum's dispersion.", "check_against_measurements": {"summary": "Against measurements on dense films and bulk glasses of oxides and oxynitrides, this method's mean error, and its root-mean-square error in a change, were: density 1% low and 5% (45 cases); Young's modulus 18% low and 21% (29 cases); index 1% high and 3% (34 cases); dielectric constant κ 3% low and 37% (76 cases); Tauc gap 13% low and 23% (31 cases, and 1 with no value). Over amorphous materials of all sorts, they were 1% high and 2% for 50 bond lengths, and 1% high and 13% for 53 coordination numbers. No formation energy or thermal conductivity was compared.", "properties": {"density": {"bar": "met", "least_change_taken_as_resolved": "12%"}, "Young's modulus": {"bar": "missed, with an error in a change of 21% (23% among films), against a bar of 11% and 64% for predicting no change", "least_change_taken_as_resolved": "26%"}, "refractive index": {"bar": "missed, with an error in a change of 4.1% among films, against a bar of 3.5% and 19% for predicting no change", "least_change_taken_as_resolved": "7%"}, "dielectric constant κ": {"bar": "missed, with an error in a change of 37% (45% among films), against a bar of 15% and 90% for predicting no change", "least_change_taken_as_resolved": "45%"}, "Tauc gap": {"bar": "missed, with an error in a change of 23%, against a bar of 9% and 39% for predicting no change", "least_change_taken_as_resolved": "26%"}, "mean bond length": {"bar": "missed, with an error in a change of 2.7% among films, against a bar of 2% and 22% for predicting no change", "least_change_taken_as_resolved": "4%"}, "mean coordination number": {"bar": "missed, with an error in a change of 13% (15% among films), against a bar of 10% and 69% for predicting no change", "least_change_taken_as_resolved": "17%"}}}, "atoms_in_the_cell": {"Mg": 13, "N": 22, "O": 34, "Si": 27}, "density_g_per_cm3": 2.779, "youngs_modulus_gpa": 131.112, "mean_coordination": 4.275, "mean_bond_length_angstrom": 1.832, "formation_energy_ev_per_atom": -2.203, "static_dielectric_constant": 8.23, "refractive_index": 1.733, "tauc_gap_ev": 5.327, "bulk_modulus_gpa": 99.554, "shear_modulus_gpa": 51.196, "electronic_dielectric_constant": 2.944, "hse06_gap_between_levels_at_gamma_ev": 4.165, "failures": [], "structure_from_the_learned_potential": {"cubic_cell_side_angstrom": 10.497, "positions_angstrom": {"Mg": [[1.479, 4.975, 3.725], [10.134, 4.92, 5.975], [6.594, 8.005, 0.967], [3.951, 8.043, 4.072], [7.69, 2.295, 5.847], [0.289, 8.903, 9.374], [10.25, 0.469, 7.121], [8.029, 1.12, 3.227], [4.952, 0.717, 6.684], [1.387, 9.648, 2.598], [6.128, 6.284, 8.848], [3.014, 2.017, 3.384], [9.879, 6.68, 2.027]], "N": [[3.217, 6.241, 2.679], [2.425, 2.162, 0.24], [1.265, 6.283, 5.373], [5.955, 6.471, 6.545], [5.58, 4.351, 8.264], [7.962, 2.946, 9.197], [5.38, 9.296, 6.255], [5.441, 1.98, 10.004], [3.345, 9.042, 2.029], [10.015, 1.713, 0.356], [1.36, 0.886, 3.945], [4.55, 7.565, 8.558], [10.288, 6.909, 9.966], [7.738, 3.251, 3.787], [1.99, 6.257, 8.215], [0.942, 0.649, 8.789], [7.684, 8.421, 5.239], [9.152, 9.301, 7.709], [3.955, 4.01, 0.897], [7.396, 7.862, 9.454], [5.553, 9.236, 3.476], [5.794, 9.845, 0.821]], "O": [[10.336, 4.585, 8.378], [8.658, 3.835, 1.25], [1.295, 4.745, 0.083], [1.964, 3.54, 2.518], [2.626, 7.274, 0.073], [3.746, 0.569, 8.15], [8.058, 5.496, 9.155], [9.964, 5.077, 3.155], [8.854, 6.68, 6.415], [4.31, 1.273, 1.98], [8.179, 6.795, 1.155], [8.499, 4.005, 6.751], [0.55, 7.804, 3.099], [9.133, 9.625, 10.31], [5.766, 3.981, 5.42], [7.575, 1.397, 0.932], [1.685, 10.475, 6.548], [9.908, 2.358, 3.078], [3.718, 0.892, 5.015], [9.64, 1.489, 5.597], [5.567, 4.65, 2.857], [10.413, 8.695, 5.538], [9.217, 10.247, 2.439], [0.863, 10.26, 0.801], [2.234, 8.964, 4.565], [3.5, 7.417, 6.108], [7.106, 0.119, 9.089], [3.562, 4.905, 6.377], [2.137, 8.884, 8.607], [7.331, 5.845, 4.307], [0.774, 3.489, 5.048], [6.311, 1.965, 7.279], [5.008, 6.703, 1.057], [7.018, 0.593, 4.852]], "Si": [[2.32, 0.093, 5.07], [7.355, 6.785, 5.607], [0.957, 7.818, 4.67], [2.512, 6.151, 6.548], [4.907, 7.875, 6.944], [9.684, 0.129, 0.992], [2.971, 7.493, 8.992], [9.069, 3.754, 2.847], [8.59, 6.788, 10.055], [6.386, 0.613, 10.465], [4.785, 9.984, 2.145], [1.075, 1.228, 10.33], [9.026, 8.382, 6.305], [6.215, 2.834, 8.645], [8.56, 2.565, 0.24], [2.237, 3.745, 0.933], [3.446, 7.469, 1.462], [0.217, 2.056, 4.489], [4.158, 2.29, 0.563], [0.747, 5.654, 9.296], [8.063, 9.32, 9.017], [6.588, 4.406, 4.073], [6.409, 9.57, 4.914], [5.191, 4.837, 6.711], [4.464, 5.305, 1.907], [8.698, 4.227, 8.329], [2.317, 10.478, 8.094]]}}, "structure_relaxed_by_dft": {"cubic_cell_side_angstrom": 10.48, "positions_angstrom": {"Mg": [[1.488, 4.967, 3.724], [10.095, 4.923, 5.933], [6.6, 7.996, 1.006], [3.96, 8.04, 4.086], [7.668, 2.301, 5.838], [0.295, 8.901, 9.386], [10.236, 0.472, 7.109], [8.048, 1.114, 3.253], [4.942, 0.723, 6.673], [1.37, 9.634, 2.591], [6.108, 6.271, 8.855], [3.031, 2.017, 3.393], [9.904, 6.654, 1.969]], "N": [[3.2, 6.227, 2.687], [2.427, 2.159, 0.241], [1.257, 6.276, 5.366], [5.937, 6.46, 6.524], [5.57, 4.35, 8.248], [7.95, 2.937, 9.173], [5.361, 9.282, 6.233], [5.442, 1.984, 9.99], [3.329, 9.038, 2.03], [10.0, 1.718, 0.353], [1.359, 0.883, 3.939], [4.546, 7.557, 8.555], [10.272, 6.9, 9.969], [7.736, 3.245, 3.786], [1.987, 6.246, 8.215], [0.938, 0.645, 8.776], [7.666, 8.412, 5.229], [9.147, 9.279, 7.696], [3.952, 4.011, 0.89], [7.382, 7.848, 9.444], [5.554, 9.222, 3.455], [5.772, 9.823, 0.799]], "O": [[10.325, 4.571, 8.379], [8.629, 3.835, 1.245], [1.276, 4.737, 0.11], [1.978, 3.528, 2.532], [2.616, 7.254, 0.087], [3.747, 0.567, 8.151], [8.045, 5.489, 9.132], [9.964, 5.073, 3.14], [8.849, 6.666, 6.392], [4.308, 1.269, 1.981], [8.168, 6.772, 1.16], [8.49, 3.999, 6.729], [0.561, 7.784, 3.072], [9.11, 9.611, 10.293], [5.756, 3.969, 5.412], [7.578, 1.373, 0.922], [1.682, 10.452, 6.538], [9.899, 2.355, 3.061], [3.72, 0.89, 5.008], [9.616, 1.475, 5.573], [5.542, 4.624, 2.865], [10.39, 8.686, 5.499], [9.208, 10.221, 2.447], [0.853, 10.242, 0.794], [2.234, 8.947, 4.548], [3.488, 7.412, 6.111], [7.087, 0.114, 9.054], [3.55, 4.896, 6.36], [2.135, 8.871, 8.606], [7.317, 5.838, 4.291], [0.768, 3.487, 5.046], [6.299, 1.966, 7.261], [5.004, 6.704, 1.082], [6.995, 0.604, 4.847]], "Si": [[2.319, 0.089, 5.061], [7.338, 6.778, 5.595], [0.958, 7.802, 4.649], [2.498, 6.141, 6.543], [4.9, 7.866, 6.943], [9.649, 0.139, 0.99], [2.971, 7.481, 8.99], [9.058, 3.752, 2.837], [8.57, 6.777, 10.041], [6.374, 0.605, 10.436], [4.774, 9.97, 2.127], [1.071, 1.229, 10.315], [9.012, 8.375, 6.283], [6.204, 2.836, 8.626], [8.544, 2.564, 0.232], [2.238, 3.737, 0.941], [3.43, 7.462, 1.479], [0.222, 2.052, 4.478], [4.158, 2.289, 0.562], [0.75, 5.646, 9.295], [8.046, 9.301, 8.995], [6.579, 4.394, 4.067], [6.393, 9.56, 4.897], [5.177, 4.831, 6.697], [4.45, 5.298, 1.914], [8.69, 4.218, 8.312], [2.314, 10.462, 8.084]]}}, "run_times": ["melt and quench on the learned potential PET-MAD-S 1.6 (with VASP's single points, to correct its pressure), 6 runs (96 to 104 atoms): 2,822 to 6,201 s each on 4 vCPUs (AMD EPYC, Intel Xeon).", "r²SCAN+rVV10 relaxation in VASP, 6 runs (96 to 104 atoms): 165 to 454 s each on 16 vCPUs (AMD EPYC, Intel Xeon).", "r²SCAN response to a field in VASP, 4 runs (96 to 97 atoms): 654 to 817 s each on 16 vCPUs (AMD EPYC).", "r²SCAN+rVV10 force constants in VASP, 4 runs (96 to 97 atoms): 435 to 624 s each on 16 vCPUs (AMD EPYC).", "r²SCAN+rVV10 elastic constants in VASP, 6 runs (96 to 104 atoms): 711 to 1,168 s each on 16 vCPUs (AMD EPYC, Intel Xeon).", "HSE06 levels in VASP, 4 runs (96 to 97 atoms): 99 to 125 s each on 16 vCPUs (AMD EPYC).", "r²SCAN optical spectrum in VASP, 4 runs (96 to 97 atoms): 346 to 657 s each on 16 vCPUs (AMD EPYC, Intel Xeon)."]}